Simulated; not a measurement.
{"formula": "LaMgCdGe2", "space_group": "I-4m2", "property": "optical response and colour of a metal", "method": {"name": "r²SCAN", "program": "dft", "known_error": "In our tests on 21 metals, its reflectance near 633 nm missed the measured one by 4 percentage points in the median, but by 19 to 28 in copper, TiN and AuAl₂, and in an earlier test by 38 in VN."}, "notes": ["The spectrum is that of independent particles, without local fields or spin–orbit coupling. The free electrons' damping isn't calculated, but taken as 0.1 eV. The transitions between bands are smeared by 0.1 eV, and their lifetimes, which would smooth peaks and dips, are left out.", "A reflectance is a flat surface's at normal incidence, and the colour is that of its mirror reflection in daylight. They and ε are means over polarisations. The film is free-standing and has that mean ε, and the sunlight is AM1.5G. The sphere is far smaller than the wavelength, and a value for a range is a mean over photon energy.", "r²SCAN misplaces the f levels of La, so the transitions from or to them are unreliable.", "The lowest plasmon is taken as the first energy at which ε₁ rises through zero with an ε₂ under 2, or under 5 if that zero is sharp. The strongest peak of energy loss can lie far higher. Over 8 eV ε₁ often grazes zero, so the plasmon can be many eV wide, and another zero could have counted. Its energy hasn't been tested against measurement."], "values": {"unscreened_plasma_energy_of_free_electrons_eV": 4.77, "least_unscreened_plasma_energy_over_polarisations_eV": 3.7, "polarisation_of_plasmon_and_onset": "along c", "lowest_plasmon_eV": 13.16, "interband_onset_eV": null, "reflectance_percent": {"450 nm": 49, "550 nm": 56, "633 nm": 57, "650 nm": 56}, "permittivity_at_633_nm": {"ε1": 4.1, "ε2": 22}, "interband_ε2": {"0.5 eV": 36, "0.75 eV": 27, "1 eV": 20, "1.25 eV": 21, "1.5 eV": 15, "2 eV": 22, "3 eV": 15, "5 eV": 9.3}, "colour_CIELAB": {"L*": 79, "a*": 0, "b*": 6, "C*": 6}, "sunlight_absorbed_by_an_opaque_piece_percent": 44, "daylight_through_a_10_nm_film_percent": 24, "width_of_hyperbolic_range_eV": 0.04, "absorption_of_a_small_sphere_in_water_um2_per_um3": {"400 to 700 nm": 14, "700 to 1350 nm": 5.1}, "mean_interband_ε2_from_800_to_2500_nm": 23}, "structure": {"cell": {"a": 4.337, "c": 12.036}, "sites": [["La", "2a", 0, 0, 0], ["Mg", "2c", 0, 0.5, 0.25], ["Cd", "2d", 0, 0.5, 0.75], ["Ge", "4e", 0, 0, 0.3936]], "relaxed_in": "r²SCAN", "starting_structure": "a calculated one from the Alexandria database"}, "ground_state": {"method": "r²SCAN", "program": "dft", "energy_above_hull_meV_per_atom": 28, "magnetic_order": "none"}, "notes_on_the_results": {"notes": ["The free electrons' plasma energy is 4.77 eV (3.7 across c and 6.4 along c). The plasmon is given for light polarised along c, where the crystal conducts best. With the transitions between bands, the lowest plasmon lies at 13.16 eV, where that polarisation's ε₁ rises through zero and ε₂, with the free electrons' part, is 0.40.", "Up to 8 eV, the mean ε₂ of the transitions between bands has a local peak of 22 at 2.0 eV. For light polarised along c, the ε₂ of the transitions between bands is already over 1 at 0.3 eV, the lowest energy that is looked at, so no onset is given. A clear window, in which it stays under 1 just above the plasmon, is looked for only where the plasmon lies under 5 eV.", "At 633 nm, by axis, ε is 12 + 24i across c and −11 + 17i along c. Depending on the polarisation, it reflects 52% across c and 66% along c, a contrast of 14 points.", "The absorption of a small sphere of it in water has no strong, clear peak between 0.5 and 5 eV, but rises to 56 μm² per μm³ by 5 eV. The sphere's plasmon needs ε₁ near −3.5 and a small ε₂.", "From 0.98 eV to 3.68 eV, ε₁ is negative for one polarisation and positive for another. But to count as hyperbolic it has to be larger in size than ε₂ in both, and no such range is 0.05 eV wide. Within that stretch it comes nearest at 1.55 eV, where ε is 13 + 13i across c and −21 + 20i along c."]}, "run_times": {"this_property": ["r²SCAN single point with independent-particle optics (5 atoms, 512 k-points, 80 bands, k·p interpolation between the k-points): 83 s on 4 vCPUs (Intel Xeon)."]}}